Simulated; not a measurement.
{"material": "amorphous SiO₂/largely crystalline HfO₂ with an oxide layer of 75% Zr and 25% Pb", "family": "dipole layers between amorphous silica and largely crystalline hafnia", "design": {"dopant": "Zr", "codopant": "Pb", "share": 25}, "added_cations_1e14_per_cm2": {"Pb": 1.81, "Zr": 5.44}, "method": "Learned potentials made this structure. NEP89 quenched the two films, and PET-MAD relaxed them, and then, with every mass set to 25 u, melted the middle of the stack at 5000 K, held it at 3200 K for 4.5 ps, cooled it to 1400 K in 9 ps and then to 100 K, and relaxed it. r²SCAN at 500 eV (PAW, Γ point, dipole correction) then relaxed it for up to 12 steps, towards 0.12 eV/Å. Atoms tagged 0 stayed where the potentials put them, and those tagged 2 moved as one body. The undoped stacks' and crystalline oxides' values were calculated beforehand in the DFT code, with the same PAW files. A threshold shift is the vacuum step of a blank, which is the same stack with a layer of HfO₂, less this stack's.", "check_against_measurements": "This method missed its check: for six elements, differences between mean shifts were 0.32 V off, where 0.25 was allowed and predicting no change gives 0.44. That supports a large change's direction, and not its size. The other quantities are unchecked. No measured shift was compared for Pb. No measured shift was compared for Zr.", "limits": "There is no silicon channel, gate metal or fixed charge, and the layer was put at the interface by hand. The potentials have no explicit long-range electrostatics. PET-MAD's energies favour large dipoles more than r²SCAN's do, so it probably exaggerates differences between layers. The slab's free faces can set its gap. The melt's height is fixed by an assumed volume for each oxide, which the added thickness mostly repeats.", "note": "This is one small glass. Its step scatters from glass to glass by 0.6 to 1.2 V, depending on the layer, so only the mean of many is a prediction. A state's shares are as the DFT code divides it among the atoms, and another division would give other shares.", "zero_of_the_shifts": "The blank only adds HfO₂ to HfO₂, which should shift nothing, yet its vacuum step lies 0.26 ± 0.05 V from that of the stack with no layer, for an unknown cause. So the zero of these shifts is unsure by about that much, and those from the blank were mostly more negative than the measured ones. This layer's mean shift is negative from the blank and positive from the stack with no layer, so the calculation doesn't show which way it moves a threshold.", "threshold_shift_of_all_cells_V": {"mean": -0.246, "standard_error": 0.059, "cells": 128, "mean_from_the_stack_with_no_layer": 0.019}, "r2SCAN": {"vacuum_step_hafnia_less_silica_eV": -0.663, "slab_gap_eV": 3.694, "highest_filled_state_shares": {"O": 0.94, "Si": 0.0, "Hf": 0.04, "Zr": 0.02, "Pb": 0.0}, "lowest_empty_state_shares": {"O": 0.39, "Si": 0.02, "Hf": 0.03, "Zr": 0.12, "Pb": 0.43}, "threshold_shift_V": -0.676, "largest_force_left_eV_per_angstrom": 1.197, "dopants": {"Pb": {"effective_coordination_number": 2.81, "oxygen_bond_angstrom": 2.308, "share_of_its_oxygens_on_Si": 0.5, "share_of_its_oxygens_on_Hf": 0.17}, "Zr": {"effective_coordination_number": 5.0, "oxygen_bond_angstrom": 2.061, "share_of_its_oxygens_on_Si": 0.48, "share_of_its_oxygens_on_Hf": 0.44}}, "Si_O_Si_bridges": 41, "oxygens_on_one_Si": 14, "O_O_bonds": 0}, "structure_from_the_learned_potentials": {"cell_angstrom": [10.5, 10.5, 30.0], "elements": "O Si O O O O Si O O O Si O O O Si O O Si O Si O Si O O O Si O Si Si O Si Si O O O O Si O O O O O Si O O O O O Si Si Si Si O O O O O O O O Si O O Si Si Si O O Si O Si O Hf O O O Hf Hf Hf O O O Hf Hf O O O Hf Hf O O Hf O O O O Hf O O Hf Hf Hf O O O O O O Hf O Hf O O O O O Hf O Hf Hf O Hf O Hf O O O O O O Hf O Hf O O O O O Hf Hf O O O O O O O O Zr O Zr O O O Zr Pb Zr O O O Zr Zr O Pb O O", "tags": "1010111101100101101110101000101111011100001000010010101001000001011011002222222111221221121211111221122211222111212121212121212122112212121112111111111111111111111111", "positions_angstrom": [[9.119, 0.54, 15.07], [9.276, 6.598, 9.174], [2.423, 0.349, 11.55], [2.996, 5.014, 5.457], [3.128, 1.988, 13.632], [0.711, 8.402, 13.276], [3.276, 2.486, 15.224], [1.457, 5.442, 14.55], [1.563, 6.036, 7.188], [8.587, 6.168, 10.595], [1.977, 1.568, 12.55], [9.256, 2.443, 7.741], [2.486, 1.594, 9.181], [3.531, 8.883, 13.59], [8.118, 1.306, 7.63], [0.614, 1.207, 13.374], [3.655, 4.039, 15.43], [5.619, 5.34, 8.728], [7.38, 1.112, 11.557], [3.344, 0.598, 10.22], [5.364, 6.637, 16.671], [3.418, 9.474, 7.711], [5.862, 2.595, 12.923], [8.483, 7.932, 8.655], [5.651, 10.296, 12.908], [4.455, 5.193, 6.16], [5.246, 6.572, 5.797], [1.819, 4.564, 6.524], [5.097, 8.78, 13.202], [4.248, 5.209, 7.817], [5.827, 1.191, 12.088], [0.325, 3.065, 10.565], [7.771, 4.629, 12.694], [7.805, 3.529, 10.406], [0.328, 7.123, 9.12], [3.154, 6.421, 11.991], [0.154, 5.424, 15.51], [10.09, 4.25, 11.412], [0.644, 3.569, 9.028], [4.739, 2.2, 7.874], [10.146, 8.079, 6.746], [4.772, 8.794, 7.135], [8.536, 4.691, 11.291], [6.522, 4.073, 8.208], [7.016, 1.912, 6.596], [3.622, 9.763, 9.313], [6.17, 6.789, 8.255], [5.387, 7.717, 11.982], [5.922, 2.996, 7.118], [5.887, 7.631, 6.882], [8.075, 1.928, 10.352], [8.675, 8.676, 7.23], [4.734, 1.215, 10.862], [8.685, 10.321, 7.278], [1.611, 2.754, 11.487], [0.257, 4.085, 6.421], [2.465, 3.141, 7.045], [1.76, 2.213, 15.788], [2.119, 8.528, 7.564], [7.323, 1.287, 9.045], [10.026, 3.853, 7.874], [3.101, 0.407, 6.978], [5.366, 3.873, 5.858], [4.738, 6.208, 11.732], [0.922, 7.451, 7.627], [5.876, 8.102, 16.124], [5.246, 5.176, 12.887], [9.201, 5.213, 8.275], [6.356, 4.107, 13.366], [5.24, 5.524, 10.307], [3.167, 1.871, 7.726], [7.318, 8.254, 6.392], [9.659, 2.29, 23.014], [8.304, 9.294, 24.474], [3.053, 5.79, 24.484], [8.303, 5.79, 24.476], [9.672, 5.789, 23.007], [7.002, 4.037, 24.113], [9.671, 9.291, 23.005], [9.431, 5.744, 20.856], [4.126, 0.388, 18.786], [6.864, 9.333, 20.682], [1.757, 7.54, 24.114], [7.008, 7.54, 24.105], [4.218, 9.38, 20.896], [8.245, 0.554, 22.524], [5.854, 2.292, 24.542], [10.385, 2.287, 19.042], [7.984, 7.525, 20.406], [2.995, 4.032, 22.533], [4.325, 1.589, 16.087], [1.749, 0.542, 24.121], [3.844, 2.997, 18.662], [1.732, 9.273, 20.65], [3.437, 5.401, 18.333], [4.999, 9.248, 16.865], [5.404, 9.299, 19.17], [0.601, 2.29, 24.543], [5.524, 4.038, 22.729], [5.266, 1.971, 17.889], [3.104, 4.099, 20.181], [4.419, 5.79, 23.011], [0.276, 4.038, 22.731], [5.864, 5.795, 24.534], [9.984, 9.382, 17.278], [9.39, 2.297, 20.85], [3.008, 7.542, 22.53], [5.523, 0.544, 22.729], [4.407, 2.292, 23.02], [1.203, 3.734, 19.4], [2.93, 0.502, 20.406], [1.723, 5.78, 20.648], [5.865, 9.289, 24.535], [6.792, 2.362, 20.283], [5.534, 7.542, 22.717], [9.385, 7.407, 18.921], [7.002, 0.543, 24.113], [7.165, 2.009, 16.75], [4.419, 9.292, 23.013], [0.19, 9.301, 19.291], [3.045, 2.293, 24.502], [2.779, 7.511, 20.392], [8.246, 4.031, 22.525], [7.929, 4.013, 20.425], [0.612, 5.794, 24.538], [1.235, 0.769, 19.257], [3.053, 9.293, 24.485], [3.735, 2.284, 20.997], [0.275, 0.544, 22.73], [2.994, 0.554, 22.535], [5.435, 6.03, 18.737], [4.302, 5.728, 20.747], [1.75, 4.037, 24.12], [8.296, 2.292, 24.493], [0.834, 5.431, 17.04], [0.286, 7.541, 22.721], [6.152, 4.109, 18.045], [8.259, 7.542, 22.52], [7.784, 0.635, 20.464], [0.296, 5.7, 19.269], [9.432, 9.179, 20.86], [0.611, 9.288, 24.537], [6.892, 5.72, 20.281], [4.152, 7.725, 18.956], [6.656, 4.156, 14.937], [9.115, 4.015, 18.78], [9.149, 0.486, 19.011], [6.695, 7.709, 18.783], [2.176, 7.248, 13.571], [9.709, 4.074, 15.328], [2.97, 5.609, 16.435], [2.812, 7.398, 15.591], [8.046, 5.895, 17.108], [9.835, 1.936, 17.11], [8.336, 0.361, 17.038], [9.61, 9.844, 13.049], [10.398, 2.113, 15.188], [9.861, 6.808, 15.295], [7.423, 8.771, 16.37], [6.691, 0.317, 18.52], [7.624, 4.044, 16.642], [8.973, 7.6, 16.879], [1.298, 7.548, 18.903], [2.989, 9.67, 16.059], [5.85, 8.166, 14.505], [9.721, 1.807, 10.491]]}, "structure_after_r2SCAN": {"cell_angstrom": [10.5, 10.5, 30.0], "elements": "O Si O O O O Si O O O Si O O O Si O O Si O Si O Si O O O Si O Si Si O Si Si O O O O Si O O O O O Si O O O O O Si Si Si Si O O O O O O O O Si O O Si Si Si O O Si O Si O Hf O O O Hf Hf Hf O O O Hf Hf O O O Hf Hf O O Hf O O O O Hf O O Hf Hf Hf O O O O O O Hf O Hf O O O O O Hf O Hf Hf O Hf O Hf O O O O O O Hf O Hf O O O O O Hf Hf O O O O O O O O Zr O Zr O O O Zr Pb Zr O O O Zr Zr O Pb O O", "tags": "1010111101100101101110101000101111011100001000010010101001000001011011002222222111221221121211111221122211222111212121212121212122112212121112111111111111111111111111", "positions_angstrom": [[8.784, 0.3, 14.703], [9.276, 6.598, 9.174], [2.355, 0.264, 11.454], [2.996, 5.014, 5.457], [2.964, 1.746, 13.62], [0.521, 8.353, 12.818], [3.014, 2.331, 15.197], [1.261, 5.316, 14.147], [1.563, 6.036, 7.188], [8.565, 6.156, 10.576], [1.855, 1.419, 12.478], [9.256, 2.443, 7.741], [2.486, 1.594, 9.181], [3.336, 8.841, 13.322], [8.118, 1.306, 7.63], [0.45, 0.979, 13.168], [3.318, 3.905, 15.241], [5.619, 5.34, 8.728], [7.332, 1.09, 11.551], [3.32, 0.582, 10.199], [4.846, 6.25, 16.368], [3.418, 9.474, 7.711], [5.738, 2.554, 12.828], [8.483, 7.932, 8.655], [5.564, 10.208, 12.841], [4.455, 5.193, 6.16], [5.246, 6.572, 5.797], [1.819, 4.564, 6.524], [4.919, 8.696, 13.029], [4.248, 5.209, 7.817], [5.762, 1.135, 12.058], [0.279, 3.055, 10.563], [7.626, 4.625, 12.643], [7.768, 3.517, 10.386], [0.328, 7.123, 9.12], [3.072, 6.344, 11.769], [-0.141, 5.23, 14.96], [10.024, 4.228, 11.414], [0.644, 3.569, 9.028], [4.739, 2.2, 7.874], [10.146, 8.079, 6.746], [4.772, 8.794, 7.135], [8.468, 4.684, 11.29], [6.522, 4.073, 8.208], [7.016, 1.912, 6.596], [3.622, 9.763, 9.313], [6.17, 6.789, 8.255], [5.283, 7.679, 11.793], [5.922, 2.996, 7.118], [5.887, 7.631, 6.882], [8.039, 1.926, 10.362], [8.675, 8.676, 7.23], [4.701, 1.187, 10.82], [8.685, 10.321, 7.278], [1.539, 2.689, 11.496], [0.257, 4.085, 6.421], [2.465, 3.141, 7.045], [1.455, 2.028, 15.657], [2.119, 8.528, 7.564], [7.323, 1.287, 9.045], [10.026, 3.853, 7.874], [3.101, 0.407, 6.978], [5.366, 3.873, 5.858], [4.663, 6.149, 11.647], [0.922, 7.451, 7.627], [5.5, 7.71, 15.918], [5.115, 5.148, 12.848], [9.201, 5.213, 8.275], [6.218, 4.057, 13.307], [5.262, 5.433, 10.29], [3.167, 1.871, 7.726], [7.318, 8.254, 6.392], [9.074, 1.928, 22.594], [7.719, 8.932, 24.055], [2.468, 5.428, 24.064], [7.718, 5.427, 24.056], [9.087, 5.427, 22.587], [6.417, 3.675, 23.693], [9.086, 8.929, 22.586], [8.866, 5.404, 20.387], [3.847, 0.241, 18.576], [6.328, 8.92, 20.305], [1.172, 7.177, 23.694], [6.424, 7.178, 23.686], [3.65, 8.966, 20.481], [7.66, 0.192, 22.104], [5.269, 1.93, 24.122], [9.965, 1.94, 18.677], [7.462, 7.12, 19.981], [2.41, 3.67, 22.113], [4.035, 1.521, 16.142], [1.164, 0.18, 23.701], [4.088, 3.306, 18.653], [1.159, 8.914, 20.265], [2.752, 5.138, 17.98], [4.62, 8.894, 16.603], [4.911, 8.898, 18.784], [0.016, 1.928, 24.124], [4.939, 3.675, 22.309], [5.172, 1.793, 17.934], [2.561, 3.788, 19.865], [3.834, 5.428, 22.592], [-0.309, 3.675, 22.311], [5.279, 5.433, 24.114], [9.674, 9.113, 16.8], [8.884, 1.944, 20.415], [2.423, 7.18, 22.11], [4.938, 0.182, 22.31], [3.822, 1.929, 22.601], [0.823, 3.366, 18.891], [2.418, 0.101, 20.019], [1.13, 5.44, 20.257], [5.28, 8.926, 24.116], [6.337, 1.871, 19.734], [4.949, 7.18, 22.298], [8.897, 7.184, 18.504], [6.417, 0.181, 23.693], [6.763, 1.69, 16.556], [3.834, 8.93, 22.594], [-0.302, 8.948, 18.871], [2.46, 1.931, 24.082], [2.24, 7.161, 19.97], [7.661, 3.669, 22.105], [7.365, 3.679, 19.9], [0.027, 5.431, 24.118], [0.822, 0.418, 18.779], [2.468, 8.931, 24.066], [3.041, 1.926, 20.548], [-0.31, 0.182, 22.31], [2.409, 0.192, 22.115], [4.846, 5.5, 18.534], [3.703, 5.468, 20.4], [1.166, 3.675, 23.7], [7.711, 1.93, 24.073], [0.336, 5.356, 16.558], [-0.299, 7.179, 22.301], [6.356, 3.901, 18.015], [7.674, 7.18, 22.1], [7.387, 0.125, 20.019], [-0.204, 5.37, 18.807], [8.86, 8.935, 20.435], [0.026, 8.925, 24.117], [6.302, 5.363, 20.137], [3.629, 7.357, 18.554], [6.492, 3.955, 14.861], [8.82, 3.737, 18.425], [8.775, 0.139, 18.547], [6.12, 7.188, 18.459], [1.941, 7.192, 13.24], [9.543, 3.795, 14.808], [2.623, 5.555, 16.085], [2.383, 7.382, 15.264], [7.973, 5.573, 16.632], [9.304, 1.814, 16.738], [7.921, 0.007, 16.63], [9.34, 9.693, 12.66], [10.15, 1.844, 14.899], [9.515, 6.556, 14.613], [7.072, 8.339, 16.161], [6.36, -0.191, 18.139], [7.655, 3.654, 16.441], [8.798, 7.282, 16.337], [0.807, 7.22, 18.467], [2.705, 9.597, 15.723], [5.519, 7.9, 14.307], [9.68, 1.796, 10.474]]}, "run_times": ["melt and quench of 2 cells with the learned potential PET-MAD, 64 runs (166 atoms): 2,293 to 5,320 s each on 4 vCPUs (AMD EPYC, Intel Xeon).", "r²SCAN relaxation, 128 runs (166 atoms): 128 to 1,080 s each on 16 vCPUs (AMD EPYC, Intel Xeon).", "HSE06 single point, 4 runs (166 atoms): 468 to 737 s each on 16 vCPUs (AMD EPYC, Intel Xeon)."]}